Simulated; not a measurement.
{"formula": "CaY2Mg3", "space_group": "P4/mmm", "property": "electric field gradients and quadrupole couplings", "method": {"name": "r²SCAN", "program": "dft", "known_error": "In our tests on 74 crystals, 83 quadrupole couplings of various elements lay typically 10% from the measured ones, and within 25% four times in five, though small ones can be far off."}, "notes": ["The gradients are for atoms at rest. Vzz is the tensor's principal value of largest size. A coupling is the size of eQVzz/h, for the isotope's tabulated quadrupole moment Q (Stone, IAEA, INDC(NDS)-0833, 2021). A site's number counts its element's sites in the structure's order."], "caution": "Some of these results are doubtful; see the notes after them.", "values": {"sites": {"Ca": {"Vzz_1e21_V_per_m2": -1.09, "asymmetry": 0.0, "isotope": "43Ca", "quadrupole_coupling_size_MHz": 1.07, "highest_NQR_line_MHz": 0.23}, "Y": {"Vzz_1e21_V_per_m2": 1.79, "asymmetry": 0.0}, "Mg1": {"Vzz_1e21_V_per_m2": 0.3, "asymmetry": 0.0, "Vzz_axis": "along c", "isotope": "25Mg", "quadrupole_coupling_size_MHz": 1.46, "highest_NQR_line_MHz": 0.438}, "Mg2": {"Vzz_1e21_V_per_m2": -0.12, "asymmetry": 0.0, "Vzz_axis": "along c", "isotope": "25Mg", "quadrupole_coupling_size_MHz": 0.576, "highest_NQR_line_MHz": 0.173}}}, "structure": {"cell": {"a": 3.852, "c": 11.681}, "sites": [["Ca", "1a", 0, 0, 0], ["Y", "2g", 0, 0, 0.3414], ["Mg", "1d", 0.5, 0.5, 0.5], ["Mg", "2h", 0.5, 0.5, 0.1788]], "relaxed_in": "r²SCAN", "starting_structure": "a calculated one from the Alexandria database"}, "ground_state": {"method": "r²SCAN", "program": "dft", "energy_above_hull_meV_per_atom": 7, "magnetic_order": "none"}, "notes_on_the_results": {"notes": ["At Ca and Y, a coarser mesh of k-points may change the gradient by up to a quarter, or by 0.04 × 10²¹ V/m² where it is small."]}, "run_times": {"this_property": ["r²SCAN single point with electric field gradients (6 atoms, 2,250 k-points): 7 s on 16 vCPUs (AMD EPYC).", "r²SCAN single point with electric field gradients (6 atoms, 1,152 k-points): 15 s on 4 vCPUs (AMD EPYC).", "Together these used 2.9 vCPU-minutes."]}}